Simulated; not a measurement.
{"formula": "Ba3GeS5", "space_group": "Pnma", "property": "relaxed structure and ground state", "method": {"name": "vdW-DF-cx", "program": "VASP 6.6.1", "in_general": "The crystal is relaxed with density functional theory in VASP, a plane-wave PAW code, using vdW-DF-cx, a nonlocal van der Waals functional, with spin. DFT starts from a learned potential's guess (PET-MAD or PET-OMat) where that lies near the starting structure, and from the starting structure too where the guess goes far. A few collinear magnetic orders are tried wherever a moment survives, and the relaxation keeps the starting symmetry unless such an order lowers it. All this is at 0 K, for perfectly ordered crystals, without zero-point energy, spin–orbit coupling or a Hubbard U. VASP gives the energies, forces and stresses, and our own optimiser moves the atoms and the cell, with the stress corrected for the finite cutoff."}, "structure": {"cell": {"a": 11.872, "b": 9.531, "c": 8.518}, "sites": [["Ba", "4c", 0.0195, 0.25, 0.1119], ["Ba", "8d", 0.1819, 0.0174, 0.5749], ["Ge", "4c", 0.4001, 0.25, 0.8055], ["S", "4c", 0.215, 0.25, 0.8476], ["S", "4c", 0.2646, 0.25, 0.3172], ["S", "4c", 0.5006, 0.25, 0.0224], ["S", "8d", 0.0551, 0.5573, 0.1795]], "relaxed_in": "vdW-DF-cx", "starting_structure": "a measured one from the Crystallography Open Database", "before_relaxation": {"space_group": "Pnma", "cell": {"a": 12.053, "b": 9.55, "c": 8.598}, "sites": [["Ba", "4c", 0.0215, 0.25, 0.1114], ["Ba", "8d", 0.1808, 0.0182, 0.5771], ["Ge", "4c", 0.4008, 0.25, 0.805], ["S", "4c", 0.2196, 0.25, 0.851], ["S", "4c", 0.2664, 0.25, 0.3186], ["S", "4c", 0.4972, 0.25, 0.0214], ["S", "8d", 0.0571, 0.5592, 0.1806]]}}, "values": {"volume_Å3_per_atom": 26.77, "density_g_per_cm3": 4.44, "formation_energy_eV_per_atom": -1.73, "band_gap_eV": 2.04, "least_direct_gap_eV": 2.13, "magnetic_order": "none"}, "measured": ["Measured at an unlisted temperature: a = 12.053 Å, b = 9.550 Å and c = 8.598 Å (Pan et al., Journal of Solid State Chemistry, 2014; COD 1562237). The relaxed volume is 2.6% smaller. In the measured cell, the relaxed fractional coordinates put every atom within 0.07 Å of its measured place."], "notes_on_the_results": {"notes": ["Relaxed Ba₃GeS₅: space group Pnma, 36 atoms in the primitive cell, 26.77 Å³ per atom, 4.44 g/cm³", "Neighbours: Ba1 has 8 S at 3.01 to 3.39 Å [BaS₈ triangular dodecahedron]. Ba2 has 9 S at 3.20 to 3.76 Å and 1 Ge at 3.56 Å. Ge has 4 S (2 at 2.19, 1 at 2.20 and 1 at 2.23 Å) [GeS₄ tetrahedron, angles 106 to 114°]. S1, S3 and S4 have 1 Ge at 2.19 to 2.23 Å and 5 Ba at 3.01 to 3.76 Å. S2 has 6 Ba at 3.09 to 3.39 Å.", "Formation energy: −1.730 eV per atom, from bcc Ba (space group Im-3m), Ge (space group Fd-3m) and orthorhombic S₈ (space group Fddd).", "Magnetism: no moments survive from a start with parallel spins.", "Band gap (vdW-DF-cx): 2.04 eV, indirect, from Γ to a point near k = (0, 0, 0.42). The least direct gap is 2.13 eV, at a point near k = (0, 0, 0.17). Here k is in the reciprocal axes of the conventional cell."]}, "run_times": {"this_calculation": ["The learned potential PET-MAD, first guess at the structure, which DFT may not use (36 atoms): 13 s on 4 vCPUs (AMD EPYC).", "VASP, vdW-DF-cx single point, 2 runs (36 atoms): 3.0 min (8 k-points, spin-polarised, light settings) and 9.9 min (24 k-points) on 32 vCPUs (AMD EPYC).", "The learned potential PET-OMat, finite-difference Hessian to precondition DFT's relaxation (36 atoms): 16 s on 4 vCPUs (AMD EPYC).", "VASP, vdW-DF-cx relaxation (36 atoms, 8 k-points, 4 steps): 11 min on 32 vCPUs (AMD EPYC).", "VASP, vdW-DF-cx single point with band energies (36 atoms, 12 k-points, bands at 70 k-points): 15 min on 32 vCPUs (AMD EPYC).", "Together these used 21 vCPU-hours."]}}